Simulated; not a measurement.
{"series": "The ions of WOₙI2, in the gas", "what_changes": "the number of O ligands, n", "about": "These values are gathered from the members' own records, and the series may have further members that aren't given here. A pair of members is compared in the methods that have both. The methods disagree on it if two put it in opposite orders, each by more than any stated margin, and it's otherwise too close to tell if one is within that margin. Signs are counted likewise. A percentage is null where the mean size is within the margin. Agreement between methods doesn't show that they're right.", "quantities": [{"quantity": "the vertical ionisation energy, in eV", "methods_and_checks": ["Single points in PySCF, in a triple-zeta basis with diffuse functions (quadruple zeta for CCSD(T)), on ωB97X-D3(BJ) structures, with a shared spin–orbit shift and, unless the value is vertical, zero-point energy. A member may never have been made. The check that follows covers only the members that are marked as within it. On 24 measured vertical ionisation energies of transition metals' compounds (d⁰ and d¹⁰ halides and oxides, metallocenes and two carbonyls), ωB97M-V is off by a mean of 0.22 eV (2.3%), which passes the limit of 5% that was set beforehand, as do its trends."], "members": [{"member": "WI2", "ωB97M-V": 7.92, "PBE0-D3(BJ)": 7.75, "r²SCAN-D4": 7.62, "B2GP-PLYP-D3(BJ)": 7.59, "CCSD(T)": 7.65}, {"member": "WOI2", "note": "ωB97M-V is 0.37 eV from CCSD(T) for this value, so the main value is unsure.", "ωB97M-V": 8.5, "PBE0-D3(BJ)": 8.28, "r²SCAN-D4": 8.08, "B2GP-PLYP-D3(BJ)": 8.03, "CCSD(T)": 8.13}, {"member": "WO2I2", "ωB97M-V": 10.14, "PBE0-D3(BJ)": 9.94, "r²SCAN-D4": 9.84, "B2GP-PLYP-D3(BJ)": 9.99, "CCSD(T)": 10.04}], "agreement": {"margin": 0.05, "all methods": {"on_each_member's_sign": {"agree": 3, "disagree": 0}, "on_each_pair's_order": {"agree": 3, "disagree": 0}}, "PBE0-D3(BJ) against ωB97M-V": {"on_each_member's_sign": {"agree": 3, "disagree": 0}, "on_each_pair's_order": {"agree": 3, "disagree": 0}, "mean_difference": -0.197, "mean_absolute_difference_as_percent_of_the_mean_size": 2.2, "mean_absolute_difference_in_changes_between_members_as_percent_of_their_mean_size": 2.3}, "r²SCAN-D4 against ωB97M-V": {"on_each_member's_sign": {"agree": 3, "disagree": 0}, "on_each_pair's_order": {"agree": 3, "disagree": 0}, "mean_difference": -0.34, "mean_absolute_difference_as_percent_of_the_mean_size": 3.8, "mean_absolute_difference_in_changes_between_members_as_percent_of_their_mean_size": 5.4}, "B2GP-PLYP-D3(BJ) against ωB97M-V": {"on_each_member's_sign": {"agree": 3, "disagree": 0}, "on_each_pair's_order": {"agree": 3, "disagree": 0}, "mean_difference": -0.317, "mean_absolute_difference_as_percent_of_the_mean_size": 3.6, "mean_absolute_difference_in_changes_between_members_as_percent_of_their_mean_size": 14.4}, "CCSD(T) against ωB97M-V": {"on_each_member's_sign": {"agree": 3, "disagree": 0}, "on_each_pair's_order": {"agree": 3, "disagree": 0}, "mean_difference": -0.247, "mean_absolute_difference_as_percent_of_the_mean_size": 2.8, "mean_absolute_difference_in_changes_between_members_as_percent_of_their_mean_size": 12.2}}}, {"quantity": "the adiabatic ionisation energy, in eV", "methods_and_checks": ["Single points in PySCF, in a triple-zeta basis with diffuse functions (quadruple zeta for CCSD(T)), on ωB97X-D3(BJ) structures, with a shared spin–orbit shift and, unless the value is vertical, zero-point energy. A member may never have been made. Each ion has the lowest form that any start reached. Other isomers weren't searched for, and may lie lower. The check that follows covers only the members that are marked as within it. On 23 measured adiabatic ionisation energies of transition metals' compounds (small oxides, carbonyls, Cp compounds and three monofluorides), ωB97M-V is off by a mean of 0.22 eV (2.9%), which passes the limit of 5% that was set beforehand, as do its trends."], "members": [{"member": "WI2", "ωB97M-V": 7.84, "PBE0-D3(BJ)": 7.69, "r²SCAN-D4": 7.58, "B2GP-PLYP-D3(BJ)": 7.53, "CCSD(T)": 7.62}, {"member": "WOI2", "ωB97M-V": 8.4, "PBE0-D3(BJ)": 8.21, "r²SCAN-D4": 8.04, "B2GP-PLYP-D3(BJ)": 7.97, "CCSD(T)": 8.14}, {"member": "WO2I2", "ωB97M-V": 10.14, "PBE0-D3(BJ)": 10.04, "r²SCAN-D4": 10.03, "B2GP-PLYP-D3(BJ)": 10.07, "CCSD(T)": 10.14}], "agreement": {"margin": 0.05, "all methods": {"on_each_member's_sign": {"agree": 3, "disagree": 0}, "on_each_pair's_order": {"agree": 3, "disagree": 0}}, "PBE0-D3(BJ) against ωB97M-V": {"on_each_member's_sign": {"agree": 3, "disagree": 0}, "on_each_pair's_order": {"agree": 3, "disagree": 0}, "mean_difference": -0.147, "mean_absolute_difference_as_percent_of_the_mean_size": 1.7, "mean_absolute_difference_in_changes_between_members_as_percent_of_their_mean_size": 3.9}, "r²SCAN-D4 against ωB97M-V": {"on_each_member's_sign": {"agree": 3, "disagree": 0}, "on_each_pair's_order": {"agree": 3, "disagree": 0}, "mean_difference": -0.243, "mean_absolute_difference_as_percent_of_the_mean_size": 2.8, "mean_absolute_difference_in_changes_between_members_as_percent_of_their_mean_size": 10.9}, "B2GP-PLYP-D3(BJ) against ωB97M-V": {"on_each_member's_sign": {"agree": 3, "disagree": 0}, "on_each_pair's_order": {"agree": 3, "disagree": 0}, "mean_difference": -0.27, "mean_absolute_difference_as_percent_of_the_mean_size": 3.1, "mean_absolute_difference_in_changes_between_members_as_percent_of_their_mean_size": 15.7}, "CCSD(T) against ωB97M-V": {"on_each_member's_sign": {"agree": 3, "disagree": 0}, "on_each_pair's_order": {"agree": 3, "disagree": 0}, "mean_difference": -0.16, "mean_absolute_difference_as_percent_of_the_mean_size": 1.8, "mean_absolute_difference_in_changes_between_members_as_percent_of_their_mean_size": 11.3}}}, {"quantity": "the adiabatic electron affinity, in eV", "methods_and_checks": ["Single points in PySCF, in a triple-zeta basis with diffuse functions (quadruple zeta for CCSD(T)), on ωB97X-D3(BJ) structures, with a shared spin–orbit shift and, unless the value is vertical, zero-point energy. A member may never have been made. Each ion has the lowest form that any start reached. Other isomers weren't searched for, and may lie lower. The check that follows covers only the members that are marked as within it. On 36 measured adiabatic electron affinities of transition metals' compounds (mostly oxides and carbonyls, with only two halides), ωB97M-V is off by a mean of 0.20 eV (9.8%), which passes the limit of 12% that was set beforehand, as do its trends."], "members": [{"member": "WI2", "ωB97M-V": 2.35, "PBE0-D3(BJ)": 2.35, "r²SCAN-D4": 2.3, "B2GP-PLYP-D3(BJ)": 2.24, "CCSD(T)": 2.37}, {"member": "WOI2", "ωB97M-V": 2.17, "PBE0-D3(BJ)": 1.96, "r²SCAN-D4": 1.91, "B2GP-PLYP-D3(BJ)": 2.06, "CCSD(T)": 2.16}, {"member": "WO2I2", "ωB97M-V": 2.65, "PBE0-D3(BJ)": 2.43, "r²SCAN-D4": 2.3, "B2GP-PLYP-D3(BJ)": 2.23, "CCSD(T)": 2.42}], "agreement": {"margin": 0.05, "all methods": {"on_each_member's_sign": {"agree": 3, "disagree": 0}, "on_each_pair's_order": {"agree": 2, "disagree": 0, "too_close_to_tell": 1}}, "PBE0-D3(BJ) against ωB97M-V": {"on_each_member's_sign": {"agree": 3, "disagree": 0}, "on_each_pair's_order": {"agree": 3, "disagree": 0}, "mean_difference": -0.143, "mean_absolute_difference_as_percent_of_the_mean_size": 6.0, "mean_absolute_difference_in_changes_between_members_as_percent_of_their_mean_size": 45.8}, "r²SCAN-D4 against ωB97M-V": {"on_each_member's_sign": {"agree": 3, "disagree": 0}, "on_each_pair's_order": {"agree": 2, "disagree": 0, "too_close_to_tell": 1}, "mean_difference": -0.22, "mean_absolute_difference_as_percent_of_the_mean_size": 9.2, "mean_absolute_difference_in_changes_between_members_as_percent_of_their_mean_size": 62.5}, "B2GP-PLYP-D3(BJ) against ωB97M-V": {"on_each_member's_sign": {"agree": 3, "disagree": 0}, "on_each_pair's_order": {"agree": 2, "disagree": 0, "too_close_to_tell": 1}, "mean_difference": -0.213, "mean_absolute_difference_as_percent_of_the_mean_size": 8.9, "mean_absolute_difference_in_changes_between_members_as_percent_of_their_mean_size": 64.6}, "CCSD(T) against ωB97M-V": {"on_each_member's_sign": {"agree": 3, "disagree": 0}, "on_each_pair's_order": {"agree": 2, "disagree": 0, "too_close_to_tell": 1}, "mean_difference": -0.0733, "mean_absolute_difference_as_percent_of_the_mean_size": 3.6, "mean_absolute_difference_in_changes_between_members_as_percent_of_their_mean_size": 52.1}}}, {"quantity": "the peak of the total cross section for ionisation by electrons, in Å²", "methods_and_checks": ["The binary-encounter-Bethe (BEB) model, on PySCF's Hartree–Fock orbitals with its threshold moved to DFT's ionisation energy, or on G₀W₀'s levels from ωB97X-D3(BJ). Both have core potentials beyond Ne. On 1 measured peak cross section of a transition metal's compound, BEB on Hartree–Fock's levels is off by 0.30 Å² (2.0%), but that is too few to judge."], "members": [{"member": "WI2", "BEB on Hartree–Fock's levels": 15.5, "BEB on G₀W₀'s levels": 17.5}, {"member": "WOI2", "BEB on Hartree–Fock's levels": 15.0, "BEB on G₀W₀'s levels": 17.2}, {"member": "WO2I2", "BEB on Hartree–Fock's levels": 15.1, "BEB on G₀W₀'s levels": 17.2}], "agreement": {"BEB on G₀W₀'s levels against BEB on Hartree–Fock's levels": {"on_each_member's_sign": {"agree": 3, "disagree": 0}, "on_each_pair's_order": {"agree": 2, "disagree": 0, "too_close_to_tell": 1}, "mean_difference": 2.1, "mean_absolute_difference_as_percent_of_the_mean_size": 13.8, "mean_absolute_difference_in_changes_between_members_as_percent_of_their_mean_size": 40.0}}}, {"quantity": "the mean static electronic polarisability, in Å³", "methods_and_checks": ["ωB97M-V without its VV10 term, in PySCF, with all electrons in x2c-TZVPPall and diffuse functions. The polarisability is the electronic part alone, from the dipole in small static fields. The check that follows covers only the members that are marked as within it. On 16 measured polarisabilities (of hydrides, halides, three metallocenes and OsO4), ωB97M-V is off by a mean of 0.31 Å³ (3.6%), which passes the limit of 6% that was set beforehand, as do its trends."], "members": [{"member": "WI2", "ωB97M-V": 17.7}, {"member": "WOI2", "ωB97M-V": 17.1}, {"member": "WO2I2", "ωB97M-V": 16.8}]}]}